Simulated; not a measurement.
{"formula": "Y2InGe2", "space_group": "P4/mbm", "property": "relaxed structure and formation energy", "method": {"name": "r²SCAN", "program": "dft", "known_error": "On alloys and other crystals with few anions or none in our tests, it missed measured formation enthalpies by 0.05 eV per atom and volumes by 1.5% on average. Its competing phases and elements may have used one too. Put on one zero, their energies agreed within 0.13 meV per atom in nine of ten, but about one magnetic run in fifty ended in another state."}, "notes": ["A learned potential took the relaxation's first steps, and DFT finished it. No distortion of lower symmetry was looked for, except any that an order of spins or orbitals brings, so the crystal may be unstable against one.", "The hull is built from a list of measured and predicted phases of these elements, in the same method. Most of those were relaxed by a learned potential and then loosely by DFT, which in a few left the potential's cell as it was.", "In our tests the cohesive energies of 22 transition metals missed by 0.4 eV per atom on average, and a compound carries its elements' errors in proportion.", "The states at the Fermi level are averaged over about 0.1 eV.", "Our list of phases has no other structure of this formula, so none was compared.", "The relaxed crystal is itself among the listed phases, one from the Materials Project."], "structure": {"cell": {"a": 7.367, "c": 4.203}, "sites": [["Y", "4g", 0.1786, 0.6786, 0], ["In", "2b", 0, 0, 0.5], ["Ge", "4h", 0.3793, 0.8793, 0.5]], "relaxed_in": "r²SCAN", "before_relaxation": {"source": "a calculated one from the Materials Project", "space_group": "P4/mbm", "cell": {"a": 7.434, "c": 4.164}, "sites": [["Y", "4g", 0.1791, 0.6791, 0], ["In", "2b", 0, 0, 0.5], ["Ge", "4h", 0.3789, 0.8789, 0.5]]}}, "values": {"formation_energy_eV_per_atom": -0.808, "energy_above_hull_meV_per_atom": 0, "cohesive_energy_eV_per_atom": 4.49, "band_gap_eV": 0.0, "states_at_fermi_level_per_eV_per_atom": 0.45, "unenhanced_sommerfeld_coefficient_mJ_per_K2_per_mol_of_atoms": 1.06, "density_g_per_cm3": 6.38, "volume_Å3_per_atom": 22.81, "magnetic_order": "none", "dimensions_of_bonding": 3, "is_polar": false, "nearest_neighbours_Å": {"Ge–Ge": 2.51, "In–Ge": 2.93, "Y–Ge": 2.96}, "neighbours": {"Y": "6 Ge (2 at 2.96 and 4 at 3.08 Å) and 4 In at 3.43 Å", "In": "4 Ge at 2.93 Å and 8 Y at 3.43 Å", "Ge": "1 Ge at 2.51 Å, 2 In at 2.93 Å and 6 Y (2 at 2.96 and 4 at 3.08 Å)"}, "shortest_distances_of_other_pairs_Å": {"Y–Y": 3.72}, "lowest_mixture_of_other_formulas": [{"formula": "YGe", "space_group": "Cmcm", "share_of_atoms": 0.4, "formation_energy_eV_per_atom": -0.977, "structure_is_from": "the Materials Project"}, {"formula": "Y2Ge3", "space_group": "Fmmm", "share_of_atoms": 0.333, "formation_energy_eV_per_atom": -0.826, "structure_is_from": "our own calculations"}, {"formula": "YIn3", "space_group": "Pm-3m", "share_of_atoms": 0.267, "formation_energy_eV_per_atom": -0.528, "structure_is_from": "the Materials Project"}], "energy_above_that_mixture_meV_per_atom": -1}, "notes_on_the_results": {"notes": ["The formation energy is relative to hcp Y (ferromagnetic in r²SCAN, unlike the real metal; the moments lower it by about 40 meV per atom), tetragonal In and diamond Ge.", "No lower state came from starting with parallel or opposed spins."]}, "run_times": {"relaxation_and_ground_state": ["The learned potential PET-MAD, first guess at the structure, which DFT may not use (10 atoms): 15 s on 4 vCPUs (AMD EPYC).", "r²SCAN single point, 9 runs (10 atoms): from 10 s (192 k-points, light settings) to 31 s (160 k-points, spin-polarised, light settings) on 4 vCPUs (AMD EPYC), summing to 2.9 min.", "r²SCAN single point, 3 runs (20 atoms, 96 k-points, spin-polarised, light settings): 7 to 11 s each on 16 vCPUs (AMD EPYC), summing to 29 s.", "r²SCAN relaxation (10 atoms, 160 k-points, 5 steps): 21 s on 4 vCPUs (AMD EPYC).", "r²SCAN single point with band energies (10 atoms, 192 k-points, bands at 118 k-points): 9 s on 16 vCPUs (AMD EPYC).", "Together these used 24 vCPU-minutes."]}}